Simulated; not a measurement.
{"formula": "Cs2NbBr6", "space_group": "Fm-3m", "property": "magnetic ordering temperature, exchange couplings and magnons", "method": {"name": "r²SCAN+rVV10 fit to collinear orders' energies, with a classical Monte Carlo", "program": "The DFT code and UppASD 6.0.2", "known_error": "On insulators in our tests, it came within a quarter of the measured ordering temperature for 8 of 17, and was mostly too high."}, "notes": ["The couplings are from the energies of collinear orders, with the relaxed crystal held. 8 runs were made, in cells of up to 36 atoms. The k-meshes have 16 to 36 points. The order's distortion, which is averaged out of the structure, is left out of these runs too. It lowers the calculated order, so the model can understate that order's stability and its ordering temperature.", "The Curie–Weiss temperature is much rougher than an ordering temperature, and can have the wrong sign where couplings compete.", "With the same couplings, quantum spins S would have mean-field and Curie–Weiss temperatures (S + 1)/S times as large as these classical ones.", "The remaining notes are on the crystal's structure and ground state.", "Without a U, the gap in r²SCAN+rVV10 of a compound with moments on an open d shell can be several times too narrow.", "r²SCAN+rVV10 can choose the wrong magnetic order, or give one to a crystal that really has none."], "caution": "Some of these results are doubtful; see the notes after them.", "values": {"curie_temperature_K": null}, "structure": {"cell": {"a": 10.69}, "sites": [["Cs", "8c", 0.25, 0.25, 0.25], ["Nb", "4a", 0, 0, 0], ["Br", "24e", 0.2417, 0, 0]], "relaxed_in": "r²SCAN+rVV10", "starting_structure": "a calculated one, made by putting other elements into a structure from the Materials Project or the Crystallography Open Database and relaxing it with the learned potential PET-OMat"}, "ground_state": {"method": "r²SCAN+rVV10", "program": "dft", "energy_above_hull_meV_per_atom": 0, "magnetic_order": "ferromagnetic"}, "notes_on_the_results": {"notes": ["Those differ slightly, which adds to the error of any difference between the runs, and can by itself fail a check.", "The fit is too poor for any of the figures below to be given as a value. Such a misfit comes from couplings of more than two spins, from orbitals that are filled differently in different orders, or from longer couplings than could be fitted.", "They are fitted to E = −Σ J e·e over pairs of unit vectors, so a positive J favours parallel spins. There is 1 coupling, out to 7.6 Å, which takes in those of longer bonds. The fit misses the energies by 9.3 meV per spin, where those energies span 20 meV per spin. The spins are Nb 1.0 μB, by the orders' net moments.", "The chief couplings in meV, each with the first atom's number of such neighbours: Nb–Nb +0.20 (12 at 7.56 Å).", "All of one atom's couplings add up to: Nb +2.37 meV.", "In the model this order is stable against every small turn, so no spiral, canting or other order lies lower.", "In a classical Monte Carlo (UppASD) it orders at 7.3 K, against 9.2 K in mean field. The Curie–Weiss temperature is +9.2 K for these classical spins.", "Magnons, by UppASD's linear spin-wave theory without anisotropy: their band is 6.3 meV wide, and the stiffness D of ħω = Dq² is 45 meV Å². That is an exchange stiffness A of 0.06 pJ/m.", "The remaining notes are on the crystal's structure and ground state.", "A distortion to a lower symmetry strains the crystal by up to 0.6% and shifts atoms by up to 0.01 Å, which is averaged out in the structure that is given."]}, "run_times": {"this_property": ["r²SCAN+rVV10 single point, 4 runs (spin-polarised): from 12 s (18 atoms, 36 k-points) to 55 s (36 atoms, 16 k-points) on 16 vCPUs, summing to 95 s.", "r²SCAN+rVV10 single point, 4 runs (spin-polarised): from 14 s (18 atoms, 32 k-points) to 56 s (36 atoms, 16 k-points) on 16 vCPUs, summing to 2.2 min.", "UppASD, classical Heisenberg Monte Carlo temperature scan with the model's ground state and spin waves (1 spin and 6 couplings per cell, supercells of some thousands of spins): 17 s on 16 vCPUs (AMD EPYC).", "Together these used 65 vCPU-minutes."]}}